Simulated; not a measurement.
{"material": "amorphous P₀.₇La₀.₃O₂.₂ on 4H-SiC", "family": "amorphous insulators on GaN and silicon carbide", "design": {"channel": "4H-SiC", "host": "P", "guest": "La", "share": 0.3, "nitrogen": 0}, "what": "band alignment of amorphous P₀.₇La₀.₃O₂.₂ on 4H-SiC(0001)", "method": "The line-up is the mean of 10 stacks in r²SCAN, and the insulator's edges are the median of 6 vibrating cells in dielectric-dependent PBE0. All were quenched with the learned potential PET-MAD. The channel's edges are HSE06's, with spin–orbit coupling. The code is our DFT code, but for the channel's lattice and spin–orbit shift and the permittivity, which are VASP's. The interfaces are abrupt, with no interlayer. A stack has a gap if r²SCAN gives it over 0.3 eV at its one k-point. The others are averaged in, and the barriers are unsound if they are the majority. The optical permittivity is from r²SCAN in VASP.", "check_against_measurements": {"summary": "Barriers for holes were compared with 18 photoemission values from three groups, mostly of simple oxides on GaN. A change of insulator within one group's values was 0.63 eV off, against 1.03 eV for predicting no change, but among the metal oxides alone it was hardly better than predicting no change. Barriers for electrons failed the same check (1.6 eV off, no better than no change), and oxynitrides, the interface's own dipole and the other properties are unchecked.", "properties": {"barrier for holes": {"bar": "missed, with an error in a change of 0.63 eV, where 0.5 was allowed and predicting no change gives 1.03", "least_change_taken_as_resolved": "0.65 eV"}}, "failed": {"barrier for electrons": "an error in a change of 1.63 eV, against a bar of 0.50 and 1.60 for predicting no change"}}, "known_limit": "Against 12 measured cases on GaN and SiC, ten of this method's conduction edges were within about 0.8 eV, as often high as low. MgO's was about 3 eV too low, and that of an oxide of Al and Ti 1.5 eV too high. So a change in the barrier for electrons between insulators was no better than predicting none.", "caveats": ["By our own rule, a cell is partly crystallised if its cations' strongest Bragg peak is over half a perfect crystal's. Glassy ones have 0.15 to 0.4 of it, and some lie between.", "The hybrid's gaps of these glasses can miss those of real films by about 2 eV either way. Silica's is 9.9 eV against a measured 8.9 (Afanas'ev and Stesmans, 2000), and MgO's barriers on GaN are 2.3 eV for holes and 0.1 for electrons, against a measured 1.2 and 2.8 (Supardan and colleagues, 2019)."], "percent_of_stacks_with_a_gap": 100.0, "channel_gap_ev": 3.137, "values": {"electron_barrier_ev": 3.578, "hole_barrier_ev": 2.033, "insulator_gap_ev": 8.748, "density_g_cm3": 3.202, "optical_permittivity": 2.494}, "standard_errors_of_sampling": {"electron_barrier_ev": 0.375, "hole_barrier_ev": 0.33, "insulator_gap_ev": 0.21, "density_g_cm3": 0.063, "optical_permittivity": 0.041}, "partly_crystallised_but_counted_with_the_rest": {"stacks": "0 of 10", "cells_of_the_glass": "0 of 6"}, "definitions": "The barrier for holes is the channel's valence edge less the insulator's, and that for electrons is the insulator's conduction edge less the channel's. By our own rule, the glass's valence edge passes over one filled level for every 20 anions, which in oxides usually puts it 0.2 to 0.7 eV under the highest, and with nitrogen can put it further. Its conduction edge passes over up to as many empty levels that are spread over fewer than ten atoms.", "run_times": ["r²SCAN and HSE06 on the channel's crystal in our DFT code (8 atoms): 8 s on 16 vCPUs (Intel Xeon).", "melt, quench and vibrations of the glass with PET-MAD, 6 runs (109 atoms): 2,513 to 5,210 s each on 4 vCPUs (AMD EPYC).", "r²SCAN relaxation of the glass in our DFT code, 6 runs (109 atoms): 321 to 1,168 s each on 16 vCPUs (AMD EPYC, Intel Xeon).", "levels of the glass in our DFT code, once with HSE06 and twice with dielectric-dependent PBE0, 6 runs (109 atoms): 305 to 1,242 s each on 16 vCPUs (AMD EPYC, Intel Xeon).", "melt and quench of the insulator on the channel with PET-MAD, 10 runs (276 atoms): 651 to 3,178 s each on 16 vCPUs (AMD EPYC, Intel Xeon).", "r²SCAN relaxation of the stack in our DFT code, 10 runs (372 atoms): 273 to 530 s each on 16 vCPUs (AMD EPYC, Intel Xeon)."]}